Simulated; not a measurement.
{"formula": "RbY2AgS4", "space_group": "Cmcm", "property": "refractive index and optical absorption", "method": {"name": "r²SCAN+rVV10 by independent particles, moved to HSE06's gap, without excitons, local fields, phonons or spin–orbit coupling", "program": "dft", "known_error": "In our tests on 54 crystals with direct gaps over 1.2 eV, it missed the refractive index measured below the gap by 3% on average, while Abbe numbers were about a quarter too high, and absorption near the edge was often only half the measured."}, "notes": ["The onsets share the error of HSE06's gap. In our tests on 80 compounds of Cu or Ag, HSE06 missed the measured gap by 0.35 eV on average, and was usually too narrow.", "Coordinates of k are in the reciprocal axes of the conventional cell.", "The remaining notes are on the crystal's structure and ground state.", "r²SCAN+rVV10 puts Cu's and Ag's filled d levels too high, so such a compound's gap is typically 0.6 to 1.1 eV too narrow, and can close."], "structure": {"cell": {"a": 4.05, "b": 13.579, "c": 14.124}, "sites": [["Rb", "4c", 0, 0.1157, 0.25], ["Ag", "4c", 0, 0.8346, 0.25], ["Y", "8f", 0, 0.3679, 0.0644], ["S", "4a", 0, 0, 0], ["S", "4c", 0, 0.4392, 0.25], ["S", "8f", 0, 0.2625, 0.6007]], "relaxed_in": "r²SCAN+rVV10", "starting_structure": "a calculated one, made by putting other elements into a structure from the Materials Project or the Crystallography Open Database and relaxing it with the learned potential PET-OMat"}, "values": {"refractive_index_at_long_wavelengths": 2.35, "electronic_permittivity": 5.5, "refractive_index_at_589_nm": 2.48, "refractive_index_at_589_nm_by_polarisation": {"along a": 2.5, "along b": 2.42, "along c": 2.52}, "birefringence_at_long_wavelengths": 0.08, "birefringence_at_589_nm": 0.1, "abbe_number": null, "onset_of_direct_absorption_at_1_per_μm_eV": 2.62, "onset_above_band_gap_eV": 0.37, "onset_of_direct_absorption_at_10_per_μm_eV": 3.93, "direct_absorption_at_589_nm_per_μm": 0, "efficiency_of_an_ideal_solar_cell_0.5_μm_thick_by_direct_absorption_percent": 7.4}, "ground_state": {"method": "r²SCAN+rVV10", "program": "dft", "energy_above_hull_meV_per_atom": 22, "magnetic_order": "none"}, "notes_on_the_results": {"notes": ["Every transition is moved up by 0.63 eV, which makes the least direct gap 2.38 eV, as in HSE06. The band gap in HSE06 is 2.26 eV, and without phonons nothing is absorbed between the two.", "The transition across r²SCAN+rVV10's least direct gap, at the zone-boundary point k = (0, 1, 0), is forbidden or nearly so: its Kane energy 2|p|²/m is under 0.01 eV. The first transition at that point whose mean Kane energy is 1 eV or more lies 1.21 eV higher.", "Some polarisation reaches 1 per μm at 2.61 eV, and at 2.97 eV all of them do, a spread of 0.35 eV. By axis, it is first reached at 2.61 eV along a, 2.62 eV along b and 2.97 eV along c.", "Up to 9 eV, the mean ε₂, smoothed by 0.1 eV, has peaks of 8.3 at 4.5 eV, 7.9 at 5.1 eV and 6.3 at 6.7 eV.", "The mean index rises by 0.1448 from 656 to 486 nm, for an Abbe number of 10.2, which doesn't count, since the crystal absorbs at or near those wavelengths.", "Sunlight (AM1.5G) offers 9.6 mA/cm² above the band gap of 2.26 eV, of which a film 500 nm thick on a mirror, with no reflection at its front, absorbs 4.1 by direct transitions. With only the radiative loss of a perfect absorber with that gap, a film's efficiency would be 7.4%."]}, "run_times": {"this_property": ["HSE06 single point with band energies (16 atoms, 24 k-points, bands at 2 k-points): 25 s on 16 vCPUs (Intel Xeon).", "r²SCAN+rVV10 single point with independent-particle optics (16 atoms, 48 k-points, 24-point k-mesh for the optics, 166 bands, k·p interpolation between the k-points): 2.0 min on 4 vCPUs (Intel Xeon).", "r²SCAN+rVV10 single point with independent-particle optics (16 atoms, 48 k-points, 1 k-point for the optics, 48 empty bands): 82 s on 4 vCPUs (Intel Xeon).", "Together these used 20 vCPU-minutes."]}}